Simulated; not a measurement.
{"formula": "Na6Fe2(CO3)4(SO4)", "space_group": "Fddd", "property": "magnetic ground state among collinear orders", "method": {"name": "r²SCAN+U (U = 2.5 eV on Fe)", "program": "dft", "known_error": "On oxides and halides with a U in our tests, it told rightly whether a magnet has a net moment or is an antiferromagnet in 158 of 184, missed measured ordered moments by 0.3 μB on average, and gave an order to 10 of 11 that really have none. Its competing phases and elements may have used any of our builds. Put on one zero, their energies agreed within 0.13 meV per atom in nine of ten, but about one magnetic run in fifty ended in another state."}, "notes": ["The moments are spins alone, and a site's is that within a sphere whose radius is about 0.4 of its atom's shortest bond.", "In our tests on oxides, the gap in r²SCAN with a U missed measured ones by 0.5 eV on average, and was about as often too wide as too narrow.", "With a U, an order of the d orbitals can distort a crystal far more than it really does."], "caution": "Some of these results are doubtful; see the notes after them.", "values": {"magnetic_order": "antiferromagnetic", "kind_of_order_is_decided_in_this_method": true, "net_moment_μB_per_formula_unit": 0.0, "site_moments_μB": {"Fe": [3.48, -3.48]}, "list_of_orders": [{"order": "the ground state's order (spins opposed in all of the Fe–Fe pairs at 4.90 Å, all at 4.91 Å and none at 4.93 Å)", "energy_meV_per_magnetic_atom": -5.6}, {"order": "spins opposed in all of the Fe–Fe pairs at 4.90 Å, half at 4.91 Å and half at 4.93 Å", "energy_meV_per_magnetic_atom": -5.4}, {"order": "spins opposed in all of the Fe–Fe pairs at 4.90 Å, none at 4.91 Å and all at 4.93 Å", "energy_meV_per_magnetic_atom": -5.2}, {"order": "spins opposed in half of the Fe–Fe pairs at 4.90 Å, all at 4.91 Å and half at 4.93 Å", "energy_meV_per_magnetic_atom": -4.9}, {"order": "parallel spins", "energy_meV_per_magnetic_atom": 0}]}, "structure": {"origin_choice": 2, "cell": {"a": 13.797, "b": 13.896, "c": 13.998}, "sites": [["Na", "16e", 0.4087, 0.125, 0.125], ["Na", "16f", 0.125, 0.4093, 0.125], ["Na", "16g", 0.125, 0.125, 0.4106], ["Fe", "16c", 0, 0, 0], ["C", "32h", 0.0309, 0.0302, 0.221], ["S", "8b", 0.125, 0.125, 0.625], ["O", "32h", 0.0188, 0.0991, 0.2811], ["O", "32h", 0.0292, 0.2679, 0.4022], ["O", "32h", 0.0628, 0.0633, 0.5637], ["O", "32h", 0.1022, 0.2792, 0.018]], "relaxed_in": "r²SCAN+U (U = 2.5 eV on Fe)", "starting_structure": "a calculated one from the Materials Project"}, "ground_state": {"method": "r²SCAN+U", "program": "dft", "energy_above_hull_meV_per_atom": 0}, "notes_on_the_results": {"notes": ["By their coarse meshes of k-points, the list's energies can be several meV off.", "The crystal's relaxation began in space group Fd-3 with 58 atoms in the primitive cell, and didn't keep that symmetry.", "Spins are opposed in all of the Fe–Fe pairs at 4.90 Å and in all at 4.91 Å. The spins form alternating (100) layers, 3.4 Å apart.", "This is the lowest state found from 12 collinear starts. The list's distances and energies, per Fe, are from rougher runs with fewer k-points, on the structure relaxed from parallel spins. With the full k-points, and relaxed only where that promised a gain, this state lies 5.6 meV per Fe below parallel spins. Relaxing this order promised next to no gain, so its structure is the one to which the parallel start relaxed. The list leaves out further states, from −4.7 up.", "The electrons with a U may settle in several states, and this is the lowest that a search found in this cell. The orbitals with a U have less symmetry than the starting structure, and the atoms were free to follow. A run that starts from free atoms' orbitals, with high parallel spins, ends instead in a metal. That lies 56 meV per atom above the lowest state that a search of the orbitals finds, with both on a starting guess that a learned potential had relaxed and DFT hadn't."]}}